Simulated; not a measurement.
{"formula": "NbVP", "space_group": "Pnma", "property": "orbital make-up of the electronic states", "method": {"name": "r²SCAN, with Löwdin's projections of the states", "program": "our DFT code", "known_error": "In our tests on 61 crystals, our DFT code and VASP agreed within 0.05 eV on a centre and 1 point on a share nine times in ten, but another choice of orbitals often changes a share by 10 to 60% of itself, and typically moves a centre by 0.1 eV, or by 0.3 for an early metal's d and 0.7 for a metal's p."}, "notes": ["Our DFT code projects the states on free atoms' orbitals, made orthogonal by Löwdin's method, and our own script averages over energy, so counts and shares are approximate.", "A shell's centre is the mean energy of the middle 80% of its filled states, over all its element's atoms, and its marks are the means around their 10% and 90% points. Its count includes its share of the bonds, so a formally empty shell has one too.", "Energies are from the Fermi level, and states are counted down to −17 eV. A shell may have gaps between its marks, so its centre is a mean and needn't be a level. Weight in a distant band can pull a mark far out, and the centre too.", "Densities of states are of both spins, and are converged to about 5%, except beside narrow peaks and in dips. Those at the Fermi level are averaged over about 0.1 eV, so beside a steep edge they take in its tail.", "The rest of the states lies in shells that aren't named, such as most elements' outer s, or in no orbital, as between the atoms. Most metals' empty p shells aren't projected on, so their neighbours' counts and shares take in part of that weight."], "values": {"filled_shells": {"Nb 4d": {"electrons_per_atom": 4.5, "centre_eV": -3.17, "lower_mark_eV": -7.5, "upper_mark_eV": -0.8}, "V 3d": {"electrons_per_atom": 4.1, "centre_eV": -2.32, "lower_mark_eV": -5.6, "upper_mark_eV": -0.5}, "P 3p": {"electrons_per_atom": 3.6, "centre_eV": -5.35, "lower_mark_eV": -6.9, "upper_mark_eV": -3.4}}, "states_at_the_fermi_level_per_eV_per_atom": 0.6, "mean_states_per_eV_per_atom_in_ranges_from_the_fermi_level": {"−1.5 to 0 eV": 0.48, "−0.3 to 0 eV": 0.55, "0 to 0.3 eV": 0.71, "0 to 1.5 eV": 0.88}, "shares_at_the_fermi_level_percent": {"V 3d": 54, "Nb 4d": 36, "P 3p": 4, "the rest": 6}, "states_at_the_fermi_level_per_eV_per_atom_of_its_element": {"Nb 4d": 0.66, "V 3d": 0.97, "P 3p": 0.076}}, "structure": {"cell": {"a": 6.39, "b": 3.403, "c": 7.693}, "sites": [["Nb", "4c", 0.0389, 0.25, 0.168], ["V", "4c", 0.1361, 0.25, 0.5573], ["P", "4c", 0.2605, 0.25, 0.8605]], "relaxed_in": "r²SCAN", "starting_structure": "a calculated one from the Materials Project"}, "ground_state": {"method": "r²SCAN", "program": "our DFT code", "energy_above_hull_meV_per_atom": 0, "magnetic_order": "none"}, "notes_on_the_results": {"notes": ["Within 1.5 eV of the Fermi level the density of states, per eV and atom and averaged over about 0.1 eV, is highest (1.31) at +1.15 eV. Within 1.5 eV of the Fermi level it is lowest (0.35) at −0.70 eV."]}, "run_times": {"this_property": ["Our DFT code, r²SCAN single point with density of states (12 atoms, 300 k-points, 1,881-point k-mesh for the density of states): 31 s on 16 vCPUs (Intel Xeon)."]}}